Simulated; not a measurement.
{"formula": "Tl2BiCuCl6", "space_group": "I4mm", "property": "refractive index and optical absorption", "method": {"name": "r²SCAN+rVV10 by independent particles, moved to HSE06's gap, without excitons, local fields, phonons or spin–orbit coupling", "program": "dft", "known_error": "In our tests on 54 crystals with direct gaps over 1.2 eV, it missed the refractive index measured below the gap by 3% on average, while Abbe numbers were about a quarter too high, and absorption near the edge was often only half the measured."}, "notes": ["If p, d or f levels of Tl and Bi form a band edge, spin–orbit coupling mixes them, which can brighten a weak or forbidden transition, though not one that parity forbids.", "The onsets share the error of HSE06's gap. In our tests on ten halides of Tl or Pb, HSE06 without spin–orbit coupling missed the measured gap by 0.3 eV on average, either way.", "In our tests on five halides of Tl or Pb, HSE06's gap with the coupling was 0.4 to 1.0 eV narrower than the measured one.", "Coordinates of k are in the reciprocal axes of the conventional cell.", "The remaining notes are on the crystal's structure and ground state.", "r²SCAN binds monovalent Cu in halides too weakly against divalent Cu and the metal, by 0.3 to 0.5 eV for each Cu atom in our tests against measurement. So it makes the real CuCl, CuBr and CuI unstable, and halides with less Cu too stable.", "r²SCAN+rVV10 puts Cu's and Ag's filled d levels too high, so such a compound's gap is typically 1 to 2 eV too narrow, and can close.", "With spin–orbit coupling a gap in r²SCAN+rVV10 is usually too narrow, so it needn't be nearer the real one than the gap without."], "caution": "Some of these results are doubtful; see the notes after them.", "values": {"refractive_index_at_long_wavelengths": 2.28, "electronic_permittivity": 5.2, "refractive_index_at_589_nm": 2.48, "refractive_index_at_589_nm_by_polarisation": {"across c": 2.49, "along c": 2.47}, "birefringence_at_long_wavelengths": 0.008, "birefringence_at_589_nm": 0.013, "abbe_number": null, "onset_of_direct_absorption_at_1_per_μm_eV": 3.04, "onset_above_band_gap_eV": 0.97, "onset_of_direct_absorption_at_10_per_μm_eV": 3.08, "direct_absorption_at_589_nm_per_μm": 0, "efficiency_of_an_ideal_solar_cell_0.5_μm_thick_by_direct_absorption_percent": 2.7}, "structure": {"cell": {"a": 7.251, "c": 10.286}, "sites": [["Tl", "4b", 0, 0.5, 0], ["Bi", "2a", 0, 0, 0.2252], ["Cu", "2a", 0, 0, 0.7261], ["Cl", "2a", 0, 0, 0.4854], ["Cl", "2a", 0, 0, 0.962], ["Cl", "8c", 0.2375, 0.2375, 0.719]], "relaxed_in": "r²SCAN+rVV10", "starting_structure": "a calculated one from the Alexandria database"}, "ground_state": {"method": "r²SCAN+rVV10", "program": "dft", "energy_above_hull_meV_per_atom": 54, "magnetic_order": "none"}, "notes_on_the_results": {"notes": ["Every transition is moved up by 0.97 eV, which makes the least direct gap 2.81 eV, as in HSE06. The band gap in HSE06 is 2.07 eV, and without phonons nothing is absorbed between the two.", "The transition across r²SCAN+rVV10's least direct gap, at the zone-boundary point k = (0, 0, 1), is forbidden or nearly so: its Kane energy 2|p|²/m is under 0.01 eV. The first transition at that point whose mean Kane energy is 1 eV or more lies 0.61 eV higher.", "Up to 10 eV, the mean ε₂, smoothed by 0.1 eV, has peaks of 8.0 at 3.3 eV, 7.5 at 3.9 eV and 8.9 at 7.4 eV.", "The mean index rises by 0.2247 from 656 to 486 nm, for an Abbe number of 6.6, which doesn't count, since with phonons the crystal would absorb some of that light across its indirect gap.", "Sunlight (AM1.5G) offers 13.1 mA/cm² above the band gap of 2.07 eV, of which a film 500 nm thick on a mirror, with no reflection at its front, absorbs 1.7 by direct transitions. With only the radiative loss of a perfect absorber with that gap, a film's efficiency would be 2.7%. With so indirect a gap a real film also absorbs with a phonon's help, as silicon does, and could be far more efficient.", "Spin–orbit coupling, which is left out, narrows the least direct gap by 0.70 eV, and may move the onsets by as much. A solar cell's efficiency could be far from this one.", "The remaining notes are on the crystal's structure and ground state.", "The crystal's relaxation moved far from the starting structure."]}, "run_times": {"this_property": ["HSE06 single point with band energies (10 atoms, 75 k-points, bands at 5 k-points): 69 s on 16 vCPUs (Intel Xeon).", "r²SCAN+rVV10 single point with independent-particle optics (10 atoms, 75 k-points, 100 bands, k·p interpolation between the k-points): 60 s on 4 vCPUs (Intel Xeon).", "r²SCAN+rVV10 single point with independent-particle optics (10 atoms, 75 k-points, 1 k-point for the optics, 19 empty bands): 39 s on 4 vCPUs (Intel Xeon).", "Together these used 25 vCPU-minutes."]}}